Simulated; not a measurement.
{"material": "amorphous SiO₂/largely crystalline HfO₂ with an oxide layer of 50% Be and 50% In", "family": "dipole layers between amorphous silica and largely crystalline hafnia", "design": {"dopant": "Be", "codopant": "In", "share": 50}, "added_cations_1e14_per_cm2": {"Be": 3.63, "In": 3.63}, "method": "Learned potentials made this structure. NEP89 quenched the two films, and PET-MAD relaxed them, and then, with every mass set to 25 u, melted the middle of the stack at 5000 K, held it at 3200 K for 4.5 ps, cooled it to 1400 K in 9 ps and then to 100 K, and relaxed it. r²SCAN at 500 eV (PAW, Γ point, dipole correction) then relaxed it for up to 12 steps, towards 0.12 eV/Å. Atoms tagged 0 stayed where the potentials put them, and those tagged 2 moved as one body. The undoped stacks' and crystalline oxides' values were calculated beforehand in the DFT code, with the same PAW files. A threshold shift is the vacuum step of a blank, which is the same stack with a layer of HfO₂, less this stack's.", "check_against_measurements": "This method missed its check: for six elements, differences between mean shifts were 0.32 V off, where 0.25 was allowed and predicting no change gives 0.44. That supports a large change's direction, and not its size. The other quantities are unchecked. No measured shift was compared for Be. No measured shift was compared for In.", "limits": "There is no silicon channel, gate metal or fixed charge, and the layer was put at the interface by hand. The potentials have no explicit long-range electrostatics. PET-MAD's energies favour large dipoles more than r²SCAN's do, so it probably exaggerates differences between layers. The slab's free faces can set its gap. The melt's height is fixed by an assumed volume for each oxide, which the added thickness mostly repeats.", "note": "This is one small glass. Its step scatters from glass to glass by 0.6 to 1.2 V, depending on the layer, so only the mean of many is a prediction. A state's shares are as the DFT code divides it among the atoms, and another division would give other shares.", "zero_of_the_shifts": "The blank only adds HfO₂ to HfO₂, which should shift nothing, yet its vacuum step lies 0.26 ± 0.05 V from that of the stack with no layer, for an unknown cause. So the zero of these shifts is unsure by about that much, and those from the blank were mostly more negative than the measured ones. This layer's mean shift is negative from the blank and positive from the stack with no layer, so the calculation doesn't show which way it moves a threshold.", "threshold_shift_of_all_cells_V": {"mean": -0.078, "standard_error": 0.077, "cells": 125, "mean_from_the_stack_with_no_layer": 0.182}, "r2SCAN": {"vacuum_step_hafnia_less_silica_eV": -0.736, "slab_gap_eV": 3.862, "highest_filled_state_shares": {"O": 0.95, "Si": 0.0, "Hf": 0.05, "Be": 0.0, "In": 0.0}, "lowest_empty_state_shares": {"O": 0.53, "Si": 0.06, "Hf": 0.04, "Be": 0.01, "In": 0.35}, "threshold_shift_V": -0.659, "largest_force_left_eV_per_angstrom": 0.105, "dopants": {"Be": {"effective_coordination_number": 3.44, "oxygen_bond_angstrom": 1.594, "share_of_its_oxygens_on_Si": 0.23, "share_of_its_oxygens_on_Hf": 0.92}, "In": {"effective_coordination_number": 4.73, "oxygen_bond_angstrom": 2.106, "share_of_its_oxygens_on_Si": 0.21, "share_of_its_oxygens_on_Hf": 0.84}}, "Si_O_Si_bridges": 44, "oxygens_on_one_Si": 8, "O_O_bonds": 0}, "structure_from_the_learned_potentials": {"cell_angstrom": [10.5, 10.5, 28.0], "elements": "O O Si O Si O O O O O Si Si O O O O O O O Si O O Si O O O O O Si O O O O Si O Si O Si O O Si O O O Si O O O Si O Si Si Si Si Si O O O O O O O O O Si Si Si Si O Si O Si O O O Hf O O O O O O O Hf Hf O O O O O Hf Hf O O O O O O Hf Hf O O Hf O Hf O O Hf Hf O Hf Hf O O Hf O Hf O O Hf O O O O O O Hf O Hf O O Hf O O O Hf O Hf Hf O O Hf Hf O Be In Be O O O In In In O O O O Be O O O Be", "tags": "111011001000011111000100110010101011101010011011010000000011000001111111212212121112222111212211112111111221122112221222212122221122111211222112111111111111111111", "positions_angstrom": [[2.288, 3.772, 14.679], [9.257, 7.993, 11.682], [1.334, 0.688, 9.153], [2.556, 7.418, 8.556], [1.759, 1.869, 11.778], [7.102, 3.146, 12.717], [2.048, 0.667, 7.729], [3.734, 3.728, 5.796], [1.392, 9.637, 9.671], [0.396, 8.59, 7.512], [4.088, 7.032, 8.206], [5.14, 9.681, 6.677], [4.251, 5.845, 7.118], [0.959, 0.547, 12.332], [5.447, 0.464, 17.032], [1.424, 7.857, 12.146], [0.286, 7.291, 9.77], [10.239, 4.188, 9.346], [7.866, 5.01, 7.407], [4.957, 4.532, 6.48], [5.914, 10.472, 7.878], [8.25, 10.481, 9.114], [1.022, 4.642, 8.369], [4.654, 8.32, 7.416], [5.219, 4.788, 11.699], [6.334, 9.047, 10.077], [7.579, 8.41, 7.707], [7.849, 2.363, 8.146], [7.655, 1.749, 12.045], [9.134, 9.117, 5.635], [3.82, 1.716, 15.473], [1.551, 3.405, 7.458], [6.895, 4.484, 9.71], [1.189, 8.236, 8.86], [3.035, 9.744, 14.556], [0.164, 7.251, 11.392], [8.36, 6.802, 13.75], [7.139, 3.821, 8.226], [0.88, 3.217, 11.696], [9.204, 5.132, 5.264], [0.629, 4.481, 10.716], [6.347, 9.361, 5.601], [3.873, 10.435, 6.004], [1.932, 4.904, 9.726], [5.993, 9.667, 11.558], [7.524, 7.031, 5.52], [7.049, 6.54, 11.331], [10.363, 1.351, 9.004], [2.306, 0.413, 6.146], [2.213, 1.502, 10.26], [7.704, 5.474, 5.858], [7.001, 9.549, 8.702], [0.225, 5.644, 5.651], [2.143, 3.384, 5.916], [7.676, 8.526, 6.082], [5.615, 3.677, 7.697], [6.231, 4.824, 5.452], [2.024, 1.841, 5.412], [4.98, 6.478, 9.514], [8.504, 2.104, 10.709], [0.423, 7.21, 5.195], [0.58, 5.734, 7.245], [1.295, 9.807, 5.48], [1.266, 4.502, 5.087], [0.193, 8.676, 5.92], [6.008, 5.615, 10.485], [7.876, 7.49, 12.369], [8.759, 1.499, 9.225], [6.954, 8.829, 12.623], [5.881, 4.186, 13.049], [4.45, 9.49, 11.871], [3.365, 2.69, 14.243], [9.124, 6.853, 21.079], [2.026, 2.985, 17.798], [7.374, 9.606, 22.852], [5.627, 8.317, 22.472], [3.827, 0.128, 19.256], [2.129, 4.333, 20.889], [4.657, 8.572, 17.256], [3.878, 1.923, 22.911], [4.592, 7.577, 14.902], [4.924, 3.257, 14.026], [2.402, 7.548, 18.32], [9.131, 3.074, 22.477], [0.376, 0.489, 21.378], [5.632, 4.325, 20.892], [0.38, 1.923, 22.906], [6.661, 6.46, 16.435], [0.326, 0.295, 19.28], [7.236, 5.378, 19.125], [9.125, 8.318, 22.471], [9.067, 9.864, 18.647], [3.872, 9.607, 22.847], [7.376, 7.166, 22.899], [5.081, 2.995, 17.593], [3.014, 2.01, 12.795], [4.053, 5.362, 19.086], [10.495, 8.375, 18.719], [7.376, 5.734, 21.372], [8.149, 5.512, 15.228], [1.723, 5.453, 16.889], [7.334, 8.533, 18.243], [8.226, 10.373, 15.017], [0.722, 1.58, 15.382], [1.856, 9.423, 18.878], [3.873, 7.168, 22.898], [3.876, 4.363, 22.844], [2.232, 4.696, 18.718], [0.764, 3.354, 15.975], [0.372, 9.609, 22.843], [3.875, 5.736, 21.372], [0.404, 6.96, 17.397], [9.676, 3.14, 17.471], [7.38, 1.921, 22.913], [3.877, 0.489, 21.384], [0.378, 4.364, 22.84], [3.278, 7.174, 16.475], [5.63, 9.576, 20.894], [2.127, 6.856, 21.075], [5.631, 3.072, 22.479], [2.129, 1.604, 21.09], [9.444, 3.958, 15.115], [5.626, 6.85, 21.082], [1.371, 7.888, 15.906], [2.124, 9.579, 20.889], [9.128, 4.328, 20.889], [2.129, 3.075, 22.475], [5.629, 1.6, 21.097], [5.738, 9.753, 18.694], [7.143, 3.916, 16.403], [9.127, 1.604, 21.093], [7.378, 0.486, 21.386], [0.403, 5.555, 19.175], [2.235, 10.367, 17.207], [6.988, 8.904, 15.643], [2.125, 8.32, 22.468], [6.151, 0.53, 14.525], [5.712, 4.893, 17.839], [0.375, 5.738, 21.367], [7.381, 4.362, 22.847], [9.12, 9.579, 20.892], [5.969, 2.154, 15.851], [4.98, 9.58, 15.358], [0.377, 7.168, 22.894], [8.603, 3.03, 16.287], [9.041, 4.569, 18.714], [7.029, 7.913, 16.846], [6.266, 5.33, 14.14], [7.949, 1.648, 15.92], [8.676, 1.003, 13.08], [3.478, 1.514, 17.614], [1.058, 10.032, 15.522], [2.581, 9.404, 12.586], [9.233, 6.11, 16.846], [4.421, 5.525, 16.355], [7.357, 0.387, 19.24], [0.076, 5.638, 11.686], [5.451, 6.267, 15.271], [10.001, 9.76, 14.141], [6.463, 0.735, 11.62], [9.382, 9.974, 16.7], [10.087, 0.308, 13.042]]}, "structure_after_r2SCAN": {"cell_angstrom": [10.5, 10.5, 28.0], "elements": "O O Si O Si O O O O O Si Si O O O O O O O Si O O Si O O O O O Si O O O O Si O Si O Si O O Si O O O Si O O O Si O Si Si Si Si Si O O O O O O O O O Si Si Si Si O Si O Si O O O Hf O O O O O O O Hf Hf O O O O O Hf Hf O O O O O O Hf Hf O O Hf O Hf O O Hf Hf O Hf Hf O O Hf O Hf O O Hf O O O O O O Hf O Hf O O Hf O O O Hf O Hf Hf O O Hf Hf O Be In Be O O O In In In O O O O Be O O O Be", "tags": "111011001000011111000100110010101011101010011011010000000011000001111111212212121112222111212211112111111221122112221222212122221122111211222112111111111111111111", "positions_angstrom": [[1.934, 3.678, 14.49], [9.063, 7.92, 11.556], [1.288, 0.68, 9.122], [2.556, 7.418, 8.556], [1.497, 1.829, 11.699], [6.854, 3.115, 12.611], [2.048, 0.667, 7.729], [3.734, 3.728, 5.796], [1.409, 9.635, 9.673], [0.396, 8.59, 7.512], [4.088, 7.032, 8.206], [5.14, 9.681, 6.677], [4.251, 5.845, 7.118], [0.639, 0.514, 12.139], [5.06, 0.28, 16.824], [1.23, 7.86, 12.114], [0.227, 7.304, 9.72], [10.187, 4.182, 9.274], [7.866, 5.01, 7.407], [4.957, 4.532, 6.48], [5.914, 10.472, 7.878], [8.232, 10.47, 9.153], [1.022, 4.642, 8.369], [4.654, 8.32, 7.416], [4.993, 4.682, 11.52], [6.281, 9.007, 10.036], [7.579, 8.41, 7.707], [7.849, 2.363, 8.146], [7.465, 1.755, 11.943], [9.134, 9.117, 5.635], [3.485, 1.643, 15.326], [1.551, 3.405, 7.458], [6.879, 4.494, 9.701], [1.189, 8.236, 8.86], [2.708, 9.661, 14.375], [0.005, 7.236, 11.329], [8.147, 6.767, 13.707], [7.139, 3.821, 8.226], [0.682, 3.208, 11.648], [9.204, 5.132, 5.264], [0.507, 4.481, 10.677], [6.347, 9.361, 5.601], [3.873, 10.435, 6.004], [1.864, 4.908, 9.759], [5.877, 9.666, 11.483], [7.524, 7.031, 5.52], [6.832, 6.511, 11.371], [10.316, 1.325, 8.954], [2.306, 0.413, 6.146], [2.103, 1.533, 10.223], [7.704, 5.474, 5.858], [7.001, 9.549, 8.702], [0.225, 5.644, 5.651], [2.143, 3.384, 5.916], [7.676, 8.526, 6.082], [5.615, 3.677, 7.697], [6.231, 4.824, 5.452], [2.024, 1.841, 5.412], [4.936, 6.473, 9.493], [8.426, 2.127, 10.683], [0.423, 7.21, 5.195], [0.58, 5.734, 7.245], [1.295, 9.807, 5.48], [1.266, 4.502, 5.087], [0.193, 8.676, 5.92], [5.902, 5.564, 10.452], [7.716, 7.474, 12.33], [8.726, 1.494, 9.225], [6.867, 8.878, 12.578], [5.585, 4.097, 12.906], [4.341, 9.437, 11.807], [3.056, 2.622, 14.118], [8.662, 6.686, 20.833], [1.611, 2.82, 17.567], [6.912, 9.439, 22.607], [5.165, 8.15, 22.227], [3.389, -0.032, 19.023], [1.666, 4.166, 20.644], [4.244, 8.39, 17.041], [3.416, 1.756, 22.666], [4.214, 7.425, 14.683], [4.603, 3.182, 13.849], [1.96, 7.402, 18.055], [8.668, 2.908, 22.232], [-0.086, 0.322, 21.133], [5.17, 4.158, 20.647], [-0.082, 1.756, 22.66], [6.259, 6.3, 16.25], [-0.123, 0.144, 19.033], [6.8, 5.222, 18.901], [8.663, 8.151, 22.226], [8.634, 9.698, 18.41], [3.409, 9.44, 22.601], [6.913, 6.999, 22.654], [4.72, 2.815, 17.436], [2.747, 1.858, 12.714], [3.594, 5.204, 18.836], [10.072, 8.221, 18.49], [6.914, 5.567, 21.127], [7.782, 5.359, 15.063], [1.29, 5.28, 16.666], [6.92, 8.364, 18.04], [7.861, 10.196, 14.789], [0.378, 1.433, 15.116], [1.412, 9.28, 18.636], [3.411, 7.001, 22.653], [3.414, 4.196, 22.599], [1.776, 4.519, 18.494], [0.378, 3.198, 15.745], [-0.09, 9.442, 22.598], [3.412, 5.569, 21.127], [-0.002, 6.821, 17.162], [9.298, 2.989, 17.243], [6.918, 1.754, 22.668], [3.414, 0.322, 21.139], [-0.084, 4.197, 22.595], [2.867, 7.003, 16.224], [5.168, 9.409, 20.649], [1.665, 6.689, 20.829], [5.168, 2.904, 22.234], [1.667, 1.436, 20.845], [9.054, 3.792, 14.898], [5.164, 6.683, 20.837], [0.967, 7.712, 15.644], [1.661, 9.412, 20.643], [8.666, 4.161, 20.644], [1.667, 2.908, 22.229], [5.167, 1.433, 20.852], [5.314, 9.566, 18.478], [6.769, 3.75, 16.194], [8.665, 1.437, 20.848], [6.916, 0.32, 21.14], [-0.033, 5.412, 18.941], [1.822, 10.228, 16.982], [6.609, 8.747, 15.46], [1.663, 8.153, 22.223], [5.782, 0.396, 14.324], [5.275, 4.73, 17.638], [-0.087, 5.571, 21.122], [6.918, 4.195, 22.602], [8.658, 9.412, 20.647], [5.631, 1.979, 15.697], [4.625, 9.416, 15.161], [-0.086, 7.001, 22.649], [8.228, 2.864, 16.066], [8.609, 4.418, 18.47], [6.646, 7.741, 16.646], [5.94, 5.274, 13.953], [7.599, 1.457, 15.752], [8.416, 0.99, 12.999], [3.081, 1.365, 17.409], [0.695, 9.857, 15.284], [2.401, 9.438, 12.37], [8.806, 5.956, 16.69], [4.027, 5.356, 16.115], [6.914, 0.226, 18.997], [-0.08, 5.63, 11.624], [5.076, 6.136, 15.094], [9.655, 9.624, 13.902], [6.294, 0.748, 11.448], [9.002, 9.767, 16.463], [9.803, 0.27, 12.918]]}, "run_times": ["melt and quench of 2 cells with the learned potential PET-MAD, 64 runs (162 atoms): 2,107 to 5,176 s each on 4 vCPUs (AMD EPYC, Intel Xeon).", "r²SCAN relaxation, 128 runs (162 atoms): 114 to 849 s each on 16 vCPUs (AMD EPYC, Intel Xeon).", "HSE06 single point, 4 runs (162 atoms): 663 to 802 s each on 16 vCPUs (Intel Xeon)."]}